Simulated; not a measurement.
{"property": "XPS core-level shifts at a defect", "host": "Hf₀.₅Zr₀.₅O₂ in hafnia's polar orthorhombic form, with Hf and Zr in alternate (001) planes", "formula": "HfZrO4", "space_group": "Pc", "defect": "Y on a site of Zr next to a vacancy of O", "symbol": "Y_Zr–v_O(+1)", "charge": 1, "series": ["Core-level shifts of Y in Hf₀.₅Zr₀.₅O₂ in hafnia's polar orthorhombic form, with Hf and Zr in alternate (001) planes", "Core-level shifts of the host's atoms around a guest on a site of Zr next to a vacancy of O in Hf₀.₅Zr₀.₅O₂ in hafnia's polar orthorhombic form, with Hf and Zr in alternate (001) planes"], "method": "Every value is calculated by DFT, and not measured, in the plane-wave PAW program VASP 6.6.1. The cell has 144 sites, on a lattice from r²SCAN in our DFT code, with one mean-value k-point, a cutoff of 410 eV and the PAW files Hf_sv_GW, O, Y_sv and Zr_sv. The start is the lowest state of this charge in an earlier search of many sites, shapes and spins, in r²SCAN and HSE06. Its relaxation is in the meta-GGA r²SCAN, as a closed shell. That state's bonds, charges and core levels are used to choose at most three atoms, within 5.5 Å of the defect. On that structure, r²SCAN, the screened hybrid HSE06 and the GGA PBEsol give each one's binding energy as the difference of two total energies (ΔSCF), without and with a whole core hole. Its electron leaves the cell, the valence electrons relax, and the atoms and the other core electrons are held. The hole has no spin, and there is no spin–orbit coupling. Such an energy holds a constant of the PAW file, so only its shift is given, from a reference in the same supercell. Our own code aligns each cell with the perfect one by its far atoms' core levels, and takes out the potential of a charged defect's images, as Kumagai and Oba's point charges (Phys. Rev. B 89, 195205) in the crystal's calculated static permittivity. Bader charges are from critic2, with the smooth valence density summed in the whole density's basins, so they can differ from all-electron ones. The warm-ups start from neutral atoms' density, which in a charged cell draws a harmless warning from VASP's mixer (BRMIX).", "definitions": "A positive shift is to a higher binding energy. It's that between two peaks of one sample, with one Fermi level, in the limit of few defects. A defect that moves the Fermi level also moves all the peaks together, which isn't counted. A charged defect's own potential is counted, with no screening by free carriers or by a nearby defect of the other sign. The initial-state part is from the Kohn–Sham core level in the ground state, and the screening part is the rest, which is negative where the electrons screen the hole better than at the reference. The final state is the one that an SCF with a closed shell reached, and there are no satellites, widths or intensities. Few atoms lie beside a dilute defect, so a shift doesn't show that its peak could be seen. A small v is a vacancy.", "lab_check": "This method missed its lab check, whose mark was a mean miss of 25%. On 36 shifts of a host's atom with one or two known bonds changed, r²SCAN's mean miss was 0.63 eV, or 56% of the measured shifts' mean size (59% in HSE06 and 52% in PBEsol). Of the 34 that were measured at 0.3 eV or more, it gave 33 the right sign and 1 almost no shift, but it gave the smaller shift of Si–H in silicon the wrong sign. All are lines of O, C, Si, Ge or As, so no metal's line was checked, and none was measured at a lone defect in a bulk crystal. They are of the same bond at a surface, at an interface or in a film, where its strain, screening and charge differ. Our shift was too large in 13 of the 14 where our defect was charged (mostly O–H), and too small in 15 of the 22 where it was neutral. On 6 shifts between two forms of a guest, mostly in heavily doped or implanted samples, r²SCAN's mean miss was 2.55 eV (89%), with every sign right. Most of that miss is from two shifts in SiO₂ between forms of opposite charge, which it made about 2.5 times too large.", "known_error": "In our tests in r²SCAN, a cell about twice as large moved 35 shifts at 16 charged defects by a mean 0.02 eV (1.5% of their mean size) and at most 0.08, and 12 shifts at 6 neutral ones by a mean 0.04 eV (6%) and at most 0.15, at a deep defect in silicon. A cutoff of 600 eV with harder PAW files for the light elements moved 20 shifts by a mean 0.01 eV (0.7%). Like atoms' core levels in the perfect cells differ by up to 0.04 eV, and mostly by under 0.01, so a shift of under 0.1 eV means little. Searching 61 defects again, with three times the random moves, found a lower state at 7 of their 183 stable charges (4%).", "notes": ["In our tests on a few gas molecules, this PAW file for Hf, with its frozen core, made Hf 4f shifts from the HfO₂ molecule's line about 0.3 eV (19%) larger than all-electron ΔSCF's in PySCF."], "lines": [{"line": "Y 3d", "atom": "Y1", "which": "the defect's own Y", "neighbours_in_r²SCAN": "7 O at 2.18 to 2.87 Å", "Bader_charge_in_r²SCAN_e": 2.22, "against": "the line of Y_Hf(-1) in the same crystal", "shift_eV": {"r²SCAN": 0.88, "HSE06": 0.92, "PBEsol": 0.83}, "agreement_between_methods": "The three methods agree on the sign. They span 0.09 eV, or 10% of their mean size.", "parts_in_r²SCAN_eV": {"initial_state": 0.95, "screening": -0.07}, "alignment_and_images_included_in_r²SCAN_eV": 0.23, "reference_sites_in_r²SCAN": [{"neighbours": "7 O at 2.16 to 2.35 Å", "Bader_charge_e": 2.24}]}, {"line": "O 1s", "atom": "O7", "which": "the O whose bonds the defect changes most, or one of several such, which is on or near a site of its own, 2.3 Å from the nearest part of the defect", "neighbours_in_r²SCAN": "2 Hf at 2.11 to 2.22 Å, 1 Zr at 2.19 Å and 1 Y at 2.27 Å", "Bader_charge_in_r²SCAN_e": -1.35, "against": "the line of O on the same kind of site in the perfect crystal", "shift_eV": {"r²SCAN": -0.14, "HSE06": -0.15, "PBEsol": -0.12}, "shift_from_the_mean_line_of_all_its_sites_eV": {"r²SCAN": 0.08, "HSE06": 0.08, "PBEsol": 0.1}, "agreement_between_methods": "The three methods agree on the sign. They span 0.03 eV, or 22% of their mean size.", "parts_in_r²SCAN_eV": {"initial_state": -0.18, "screening": 0.04}, "alignment_and_images_included_in_r²SCAN_eV": 0.05, "reference_sites_in_r²SCAN": [{"is_this_atom's": true, "share": 0.25, "neighbours": "2 Hf at 2.12 to 2.24 Å and 2 Zr at 2.15 to 2.26 Å", "Bader_charge_e": -1.34, "shift_from_the_mean_eV": 0.21}, {"share": 0.25, "neighbours": "2 Hf at 2.13 to 2.25 Å and 2 Zr at 2.13 to 2.26 Å", "Bader_charge_e": -1.34, "shift_from_the_mean_eV": 0.23}, {"share": 0.25, "neighbours": "2 Hf at 2.04 to 2.13 Å and 1 Zr at 2.17 Å", "Bader_charge_e": -1.32, "shift_from_the_mean_eV": -0.22}, {"share": 0.25, "neighbours": "2 Zr at 2.04 to 2.16 Å and 1 Hf at 2.13 Å", "Bader_charge_e": -1.32, "shift_from_the_mean_eV": -0.22}]}, {"line": "Hf 4f", "atom": "Hf9", "which": "the Hf whose bonds the defect changes most, or one of several such, which is on or near a site of its own, 2.4 Å from the nearest part of the defect", "neighbours_in_r²SCAN": "6 O at 2.02 to 2.16 Å", "Bader_charge_in_r²SCAN_e": 2.6, "against": "the line of Hf in the perfect crystal", "shift_eV": {"r²SCAN": 0.22, "HSE06": 0.25, "PBEsol": 0.22}, "agreement_between_methods": "The three methods agree on the sign. They span 0.03 eV, or 13% of their mean size.", "parts_in_r²SCAN_eV": {"initial_state": 0.22, "screening": 0.0}, "alignment_and_images_included_in_r²SCAN_eV": 0.05, "reference_sites_in_r²SCAN": [{"neighbours": "7 O at 2.04 to 2.25 Å", "Bader_charge_e": 2.66}]}], "structure_in_r²SCAN": {"shape": "One Y lies on a 7-fold site of Zr, with 7 O at 2.18 to 2.87 Å. A 3-fold site of O is empty, 2.10 Å from the Y. The empty site of O is of kind 4 of 4, which has 2 Zr at 2.04 to 2.16 Å and 1 Hf at 2.13 Å in the perfect crystal.", "largest_force_eV_per_Å": 0.03, "triplet_above_the_closed_shell_at_this_structure_and_k_point_eV": 4.02, "nearest_and_most_shifted_atoms": {"columns": "atom, x, y and z (Å from the defect's middle), Bader charge (e), and initial-state shift (eV; Hf 4f, O 1s, Y 3d and Zr 3d) from its own site in the perfect crystal, or for one of the defect's own atoms from its reference", "rows": ["Y1 -0.412 0.871 0.413 +2.22 +0.95", "O2 1.016 1.937 1.668 -1.34 -0.11", "O3 1.145 -2.866 -0.950 -1.37 +0.56", "O4 -1.695 2.227 1.647 -1.34 +0.08", "O5 -2.109 -0.272 -0.497 -1.35 +0.09", "O6 -1.070 -0.224 2.265 -1.32 -0.13", "O7 -1.549 2.261 -0.983 -1.35 -0.18", "O8 1.174 1.832 -0.987 -1.35 +0.00", "Hf9 -0.163 -1.969 -2.411 +2.60 +0.22", "Zr10 2.400 -1.903 0.414 +2.63 +0.08", "O11 1.470 -0.724 1.889 -1.36 +0.53", "O12 2.932 -0.181 -0.473 -1.33 +0.27", "O13 -1.427 -2.849 -0.996 -1.34 +0.25", "O14 1.574 -0.839 -2.936 -1.33 +0.16", "O15 -0.969 -0.193 -2.925 -1.32 +0.19", "O16 1.003 -3.227 1.594 -1.35 +0.20", "O17 0.954 -3.286 -3.504 -1.33 +0.33", "O18 -1.690 -2.868 -3.527 -1.33 +0.41", "O19 3.632 -2.904 1.643 -1.32 +0.42", "Hf20 2.548 -4.205 -2.206 +2.66 +0.37", "O21 4.159 -0.269 2.037 -1.34 +0.28"]}, "references": {"Y_Hf(-1)": "One Y lies on a 7-fold site of Hf, with 7 O at 2.16 to 2.35 Å."}, "primitive_cell_Å": ["0.0000 5.0511 0.0000", "-0.0077 0.0000 5.0781", "5.2654 0.0000 -0.0080"], "supercell_matrix": [[-2, 1, -1], [1, -2, -1], [-1, -2, 1]], "nearest_image_Å": 12.5}, "run_times": ["r²SCAN relaxation in VASP, with core levels and a triplet's single point, 2 runs (143 to 144 atoms): 853 to 928 s each on 16 vCPUs (AMD EPYC, Intel Xeon).", "r²SCAN relaxation of the perfect cell in VASP, with core levels (144 atoms): 748 s on 16 vCPUs (AMD EPYC).", "r²SCAN single point in VASP, and its Bader charges in critic2, 3 runs (143 to 144 atoms): 177 to 243 s each on 16 vCPUs (AMD EPYC, Intel Xeon).", "r²SCAN single points without a core hole and with each, in VASP, from a semilocal warm-up, 4 runs (143 to 144 atoms): 438 to 1,231 s each on 16 vCPUs (AMD EPYC).", "HSE06 single point without a core hole, in VASP, from a semilocal warm-up, 3 runs (143 to 144 atoms): 1,141 to 1,587 s each on 16 vCPUs (AMD EPYC).", "HSE06 single point with a core hole, in VASP, from a semilocal warm-up, 9 runs (143 to 144 atoms): 953 to 1,737 s each on 16 vCPUs (AMD EPYC, Intel Xeon).", "PBEsol single points without a core hole and with each, in VASP, from a semilocal warm-up, 4 runs (143 to 144 atoms): 208 to 846 s each on 16 vCPUs (AMD EPYC, Intel Xeon).", "PBEsol single point without a core hole, in VASP, from a semilocal warm-up (144 atoms): 122 s on 16 vCPUs (AMD EPYC)."]}